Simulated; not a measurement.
{"formula": "Ag8Ga3", "space_group": "C2/m", "property": "plasma frequency and Fermi velocity", "method": {"name": "r²SCAN", "program": "The DFT code and BoltzTraP2 26.3.1", "known_error": "In our tests on 28 metals, its plasma frequencies missed the measured ones by 13% in the median and were mostly too high, most of all in the magnets Fe and FeSn, at 1.7 and 2.6 times the measured."}, "notes": ["BoltzTraP2 interpolated the bands from 2378 irreducible k-points. The sums over the Fermi surface are at 300 K, without spin–orbit coupling. The plasma frequency is Drude's, unscreened. All electrons are taken to have one mean free path λ, which isn't calculated. Correlations that make electrons heavier are left out."], "values": {"plasma_frequency_eV": 6.74, "rms_fermi_velocity_1e5_m_per_s": 10.6, "resistivity_times_mean_free_path_1e-16_ohm_m2": 12.0, "lowest_plasma_frequency_eV": 6.21, "highest_plasma_frequency_eV": 7.36, "resistivity_times_mean_free_path_along_best_axis_1e-16_ohm_m2": 9.98, "resistivity_times_mean_free_path_along_worst_axis_1e-16_ohm_m2": 14.2}, "structure": {"cell": {"a": 10.365, "b": 3.025, "c": 12.215, "beta": 104.27}, "sites": [["Ag", "4i", 0.1913, 0, 0.2915], ["Ag", "4i", 0.2829, 0, 0.9077], ["Ag", "4i", 0.3714, 0, 0.5254], ["Ag", "4i", 0.4592, 0, 0.1723], ["Ga", "2a", 0, 0, 0], ["Ga", "4i", 0.0813, 0, 0.6537]], "relaxed_in": "r²SCAN", "starting_structure": "a calculated one from the Alexandria database"}, "ground_state": {"method": "r²SCAN", "program": "dft", "energy_above_hull_meV_per_atom": 31, "magnetic_order": "none"}, "notes_on_the_results": {"notes": ["The plasma frequency is 7.36 eV along b, 6.58 at 20° from the normal to the bc plane and 6.21 at 20° from c, with a root mean square of 6.74. On their own k-mesh, these sums have 0.26 states per eV and atom at the Fermi level.", "The resistivity times λ is 9.98 × 10⁻¹⁶ Ω m² along b, 12.7 at 2° from the normal to the bc plane and 14.2 at 2° from c, with a harmonic mean of 12.0."]}, "run_times": {"this_property": ["r²SCAN single point with band energies, 9 runs (11 atoms, 300 k-points): from 26 s (bands at 320 k-points) to 40 s (bands at 853 k-points) on 16 vCPUs, summing to 4.7 min.", "BoltzTraP2, band interpolation and Boltzmann transport, 4 runs (11 atoms, 7 bands): from 15 s (124 irreducible k-points) to 38 s (2,378 irreducible k-points) on 4 vCPUs (AMD EPYC), summing to 90 s.", "Together these used 81 vCPU-minutes."]}}